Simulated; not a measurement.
{"formula": "La2Th5O13", "space_group": "R3m", "property": "refractive index and optical absorption", "method": {"name": "r²SCAN by independent particles, moved to HSE06's gap, without excitons, local fields, phonons or spin–orbit coupling", "program": "dft", "known_error": "In our tests on 54 crystals with direct gaps over 1.2 eV, it missed the refractive index measured below the gap by 3% on average, while Abbe numbers were about a quarter too high, and absorption near the edge was often only half the measured."}, "notes": ["r²SCAN misplaces the f levels of La, so the transitions from or to them are unreliable.", "The onsets share the error of HSE06's gap. In our tests on 150 semiconductors to which it gave 1 to 4 eV, HSE06 missed the measured gap by 0.3 eV on average, and was up to about 1 eV too narrow in ionic ones.", "The remaining notes are on the crystal's structure and ground state.", "The gap in r²SCAN is typically 20 to 30% too narrow, by our tests."], "caution": "Some of these results are doubtful; see the notes after them.", "structure": {"cell": {"a": 3.965, "c": 68.776}, "sites": [["La", "3a", 0, 0, 0], ["La", "3a", 0, 0, 0.2812], ["Th", "3a", 0, 0, 0.1399], ["Th", "3a", 0, 0, 0.4262], ["Th", "3a", 0, 0, 0.567], ["Th", "3a", 0, 0, 0.7126], ["Th", "3a", 0, 0, 0.8536], ["O", "3a", 0, 0, 0.0351], ["O", "3a", 0, 0, 0.1053], ["O", "3a", 0, 0, 0.1758], ["O", "3a", 0, 0, 0.2454], ["O", "3a", 0, 0, 0.3135], ["O", "3a", 0, 0, 0.3916], ["O", "3a", 0, 0, 0.4621], ["O", "3a", 0, 0, 0.5327], ["O", "3a", 0, 0, 0.6061], ["O", "3a", 0, 0, 0.6777], ["O", "3a", 0, 0, 0.7485], ["O", "3a", 0, 0, 0.8189], ["O", "3a", 0, 0, 0.8892]], "relaxed_in": "r²SCAN", "starting_structure": "a calculated one from the Materials Project"}, "values": {"refractive_index_at_long_wavelengths": 2.03, "electronic_permittivity": 4.12, "refractive_index_at_589_nm": 2.07, "refractive_index_at_589_nm_by_polarisation": {"across c": 2.06, "along c": 2.07}, "birefringence_at_long_wavelengths": 0.007, "birefringence_at_589_nm": 0.007, "abbe_number": 42, "onset_of_direct_absorption_at_1_per_μm_eV": 4.67, "onset_above_band_gap_eV": 1.02, "onset_of_direct_absorption_at_10_per_μm_eV": 6.44, "direct_absorption_at_589_nm_per_μm": 0, "efficiency_of_an_ideal_solar_cell_0.5_μm_thick_by_direct_absorption_percent": 0.0}, "ground_state": {"method": "r²SCAN", "program": "dft", "energy_above_hull_meV_per_atom": 33, "magnetic_order": "none"}, "notes_on_the_results": {"notes": ["Every transition is moved up by 0.99 eV, which makes the least direct gap 4.07 eV, as in HSE06. The band gap in HSE06 is 3.65 eV, and without phonons nothing is absorbed between the two.", "The transition across r²SCAN's least direct gap, at Γ, is weak: its Kane energy 2|p|²/m is 0.02 eV, as a mean over polarisations (0.00 across c and 0.06 along c). The first transition at that point whose mean Kane energy is 1 eV or more lies 2.72 eV higher.", "Direct absorption that is under 1 per μm, but can still matter in a thick piece, begins at the least direct gap of 4.07 eV.", "Up to 11 eV, the mean ε₂, smoothed by 0.1 eV, has a peak of 5.7 at 7.7 eV.", "Spin–orbit coupling, which is left out, narrows the least direct gap by 0.10 eV, and may move the onsets by as much."]}, "run_times": {"this_property": ["HSE06 single point with band energies (20 atoms, 49 k-points, bands at 7 k-points): 72 s on 16 vCPUs (AMD EPYC).", "r²SCAN single point with independent-particle optics (20 atoms, 49 k-points, 229 bands, k·p interpolation between the k-points): 5.2 min on 4 vCPUs (Intel Xeon).", "r²SCAN single point with independent-particle optics (20 atoms, 49 k-points, 1 k-point for the optics, 117 empty bands): 1.8 min on 4 vCPUs (Intel Xeon).", "Together these used 47 vCPU-minutes."]}}